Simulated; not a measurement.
{"formula": "RbHC4O4Cl6", "space_group": "C2/c", "property": "Bader charges", "method": {"name": "r²SCAN+rVV10, with Bader's analysis of the density", "program": "our DFT code", "known_error": "In our tests on over 100 crystals, our DFT code's and VASP's mean charges of an element differed by 0.01 e in the median, and by about 0.3 e at most, in perchlorates, where our DFT code's match a calculation with all the electrons."}, "notes": ["Sites are numbered by element in the order of the structure's list, and are given only where an element's atoms differ by 0.05 e or more.", "A Bader charge is not an oxidation state: in a salt it's usually smaller, and in an alloy it also counts how the atoms share the space.", "Our own script averages the atoms' charges, and gives any maximum of the density on a bond between two like atoms of a non-metal or metalloid to those atoms.", "The remaining notes are on the crystal's structure and ground state.", "The gap in r²SCAN+rVV10 is typically 20 to 30% too narrow, by our tests."], "values": {"mean_charges_e": {"Rb": 0.9, "H": 0.66, "C": 1.11, "O": -1.26, "Cl": -0.16}, "charges_of_unlike_sites_e": {"C1": 1.85, "C2": 0.37}, "mean_basin_volumes_Å3": {"Rb": 25.3, "H": 1.2, "C": 5.3, "O": 16.0, "Cl": 28.9}}, "structure": {"cell": {"a": 20.363, "b": 6.638, "c": 8.985, "beta": 108.34}, "sites": [["Rb", "4e", 0, 0.3528, 0.25], ["H", "4a", 0, 0, 0], ["C", "8f", 0.0746, 0.1732, 0.6619], ["C", "8f", 0.1394, 0.1731, 0.8131], ["O", "8f", 0.0452, 0.0026, 0.6251], ["O", "8f", 0.0577, 0.3342, 0.5942], ["Cl", "8f", 0.1188, 0.3272, 0.9552], ["Cl", "8f", 0.162, 0.0721, 0.3922], ["Cl", "8f", 0.21, 0.2809, 0.7667]], "relaxed_in": "r²SCAN+rVV10", "starting_structure": "a calculated one from the Materials Cloud three-dimensional crystals database, as copied in the data set Massive Atomic Diversity"}, "ground_state": {"method": "r²SCAN+rVV10", "program": "our DFT code", "energy_above_hull_meV_per_atom": 138, "magnetic_order": "none"}, "run_times": {"this_property": ["Our DFT code, r²SCAN+rVV10 single point with Bader charges (32 atoms, 80 k-points): 24 s on 16 vCPUs (AMD EPYC)."]}}